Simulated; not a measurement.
{"formula": "TiTa3Ru4", "space_group": "Pmmm", "property": "Mössbauer parameters", "of": {"nucleus": "99Ru"}, "method": {"name": "r²SCAN", "program": "dft", "known_error": "In our tests its isomer shifts missed 11 measured ones by 0.06 mm/s on average, of a range of 1.9."}, "notes": ["The parameters are for atoms at rest. Velocities are for the γ ray of 89.4 keV. The coupling is eQVzz, for the excited level's tabulated quadrupole moment Q of +231 mb (Stone, IAEA, INDC(NDS)-0833, 2021). A site's number counts its element's sites in the structure's order.", "The hyperfine field rests on the calculated magnetic order, leaves out its orbital and dipolar parts, which can be as large, and isn't given as a value. In our tests on two oxides, with parallel spins, it was 0.9 and 2.9 times the measured one.", "The isomer shift is against Ru metal, from the density at the nucleus by a straight line that is fitted to the measured shifts of 11 sites. Four of those are complex ions, which we calculated in salts of our own choice. We haven't compared this nucleus's calculated couplings with measured ones.", "Spin–orbit coupling is left out, which can move the gradients at and beside Ta. In our tests it moved some heavy elements' by next to nothing, and Bi's in Bi₂Se₃ by over half.", "The gradients are those of the magnetic state, whose order, uneven filling of the orbitals or slight distortion can give a site a gradient or an asymmetry that the structure's symmetry forbids.", "The remaining notes are on the crystal's structure and ground state.", "The magnetic orders were compared without spin–orbit coupling, which is strong on Ru, and can change which is lowest."], "caution": "The crystal's structure or ground state is in some doubt; see the notes after the results.", "structure": {"cell": {"a": 3.091, "b": 4.458, "c": 8.952}, "sites": [["Ti", "1a", 0, 0, 0], ["Ta", "1c", 0, 0, 0.5], ["Ta", "2r", 0, 0.5, 0.25], ["Ru", "1f", 0.5, 0.5, 0], ["Ru", "1h", 0.5, 0.5, 0.5], ["Ru", "2s", 0.5, 0, 0.2398]], "relaxed_in": "r²SCAN", "starting_structure": "a calculated one from the Alexandria database"}, "values": {"sites": {"Ru1": {"isomer_shift_mm_per_s": -0.03, "quadrupole_coupling_mm_per_s": 0.1, "Vzz_1e21_V_per_m2": 1.27, "asymmetry": 0.09, "Vzz_axis": "along b", "contact_hyperfine_field_T": null}, "Ru2": {"isomer_shift_mm_per_s": 0.05, "quadrupole_coupling_mm_per_s": -0.12, "Vzz_1e21_V_per_m2": -1.54, "asymmetry": 0.13, "Vzz_axis": "along a", "contact_hyperfine_field_T": null}, "Ru3": {"isomer_shift_mm_per_s": -0.02, "quadrupole_coupling_mm_per_s": 0.06, "Vzz_1e21_V_per_m2": 0.71, "asymmetry": 0.32, "Vzz_axis": "along c", "contact_hyperfine_field_T": null}}, "mean_isomer_shift_mm_per_s": 0.0}, "ground_state": {"method": "r²SCAN", "program": "dft", "energy_above_hull_meV_per_atom": 69, "magnetic_order": "ferromagnetic"}, "notes_on_the_results": {"notes": ["At Ru1 the calculation gives a contact hyperfine field of +0.6 T, counted as positive along the crystal's net spin moment.", "At Ru2 the calculation gives a contact hyperfine field of +9.5 T, counted as positive along the crystal's net spin moment.", "At Ru3 the calculation gives a contact hyperfine field of +1.1 T, counted as positive along the crystal's net spin moment.", "By Löwdin's projections, Ru1's d orbitals hold 7.37 electrons, and dxy + dx²−y² − (dxz + dyz)/2 − dz² is −0.04, with z along the axis of Vzz; Ru2's d orbitals hold 7.34 electrons, and dxy + dx²−y² − (dxz + dyz)/2 − dz² is +0.01, with z along the axis of Vzz; Ru3's d orbitals hold 7.36 electrons, and dxy + dx²−y² − (dxz + dyz)/2 − dz² is −0.04, with z along the axis of Vzz. These counts move charge from anions to cations, so they compare only between sites with like neighbours, and to about 0.03 electron. A positive imbalance makes Vzz more positive, but uneven p orbitals, which aren't counted, often outweigh it.", "The remaining notes are on the crystal's structure and ground state.", "DFT often gives a metal weak moments that the real one lacks, so this one's may not be real."]}, "run_times": {"this_property": ["r²SCAN single point with electric field gradients, 2 runs (8 atoms, spin-polarised): 71 s (1,400 k-points) and 2.1 min (3,276 k-points) on 16 vCPUs (AMD EPYC).", "r²SCAN single point (8 atoms, 704 k-points, spin-polarised): 42 s on 16 vCPUs (AMD EPYC).", "Together these used 64 vCPU-minutes."]}}